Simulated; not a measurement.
{"formula": "C14H14O3P2S", "space_group": "P-1", "property": "effective masses", "method": {"name": "r²SCAN+rVV10 without spin–orbit coupling or phonons, as the bare bands' conductivity masses, averaged over each edge's carriers at 300 K", "program": "The DFT code and BoltzTraP2 26.3.1"}, "notes": ["A carrier's mass is the harmonic mean over directions.", "The distance to the next band is the least at one k-point, among the states within 0.1 eV of the edge.", "A density-of-states mass gives the effective density of states at 300 K, and can lie under the conductivity mass where a band isn't parabolic.", "Values are capped at 50 mₑ. A heavier mass is only rough, and the interpolation's noise can make it far too light.", "Coordinates of k are in the reciprocal axes of the conventional cell.", "The remaining notes are on the crystal's structure and ground state.", "In a crystal of molecules, the gap in r²SCAN+rVV10 was typically 35 to 45% narrower than by G₀W₀ in our tests."], "caution": "Some of these results are doubtful; see the notes after them.", "values": {"electron_mass_mₑ": 2.3, "electron_masses_by_direction_mₑ": {"at 14° from [10−1]": 1.2, "at 14° from [111]": 2.5, "at 18° from b": 8.7}, "electron_density_of_states_mass_mₑ": 3.7, "effective_density_of_conduction_states_at_300_K_per_cm3": 1.8e+20, "conduction_bottom_at": "zone-boundary point k = (0.5, 0, 0)", "distance_to_the_next_conduction_band_eV": 0.11, "hole_mass_mₑ": 13, "hole_masses_by_direction_mₑ": {"at 10° from a": 7.0, "at 18° from b": 13, "at 4° from the normal to the ab plane": "over 50"}, "hole_density_of_states_mass_mₑ": 11, "effective_density_of_valence_states_at_300_K_per_cm3": 9.1e+20, "valence_top_at": "near k = (0.15, 0.22, 0.17)", "distance_to_the_next_valence_band_eV": 0.0}, "structure": {"cell": {"a": 8.971, "b": 9.307, "c": 10.901, "alpha": 113.89, "beta": 93.66, "gamma": 118.33}, "sites": [["C", "2i", -0.0379, 0.2864, 0.2233], ["C", "2i", 0.0963, 0.8876, 0.8919], ["C", "2i", 0.1093, 0.6127, 0.785], ["C", "2i", 0.1603, 0.1203, 0.6839], ["C", "2i", 0.225, 0.9612, 1.0162], ["C", "2i", 0.1792, 0.3651, 0.9421], ["C", "2i", 0.2379, 0.6859, 0.9103], ["C", "2i", 0.2953, 0.8603, 1.0262], ["C", "2i", 0.2997, 0.7678, 0.5387], ["C", "2i", 0.3125, 0.7661, 0.4116], ["C", "2i", 0.4442, 0.2767, 0.57], ["C", "2i", 0.4547, 0.2713, 0.441], ["C", "2i", 0.4159, 0.7493, 0.6122], ["C", "2i", 0.4393, 0.7426, 0.3563], ["H", "2i", -0.042, 0.0333, 0.1165], ["H", "2i", 0.0698, 0.4811, 0.6934], ["H", "2i", 0.0608, 0.3417, 0.3206], ["H", "2i", 0.0755, -0.0193, 0.5903], ["H", "2i", 0.1081, 0.406, 0.0125], ["H", "2i", 0.2716, 0.0979, 0.105], ["H", "2i", 0.1978, 0.7823, 0.5799], ["H", "2i", 0.2231, 0.7832, 0.3558], ["H", "2i", 0.2553, 0.1205, 0.7521], ["H", "2i", 0.2552, 0.3264, -0.0109], ["H", "2i", 0.3625, 0.2853, 0.3849], ["H", "2i", 0.3968, 0.9166, 0.1219], ["H", "2i", 0.4042, 0.7489, 0.7103], ["H", "2i", 0.4491, 0.7398, 0.2568], ["P", "2i", 0.2722, 0.2954, 0.6327], ["P", "2i", 0.3396, 0.5685, 0.9313], ["O", "2i", 0.1514, 0.2964, 0.5346], ["O", "2i", 0.3803, 0.4881, 0.785], ["O", "2i", 0.5054, 0.6965, 0.0534], ["S", "2i", 0.0123, 0.1647, 0.7755]], "relaxed_in": "r²SCAN+rVV10", "starting_structure": "a measured one from the Crystallography Open Database"}, "ground_state": {"method": "r²SCAN+rVV10", "program": "dft", "energy_above_hull_meV_per_atom": 138, "magnetic_order": "none"}, "notes_on_the_results": {"notes": ["Holes, whose edge lies at a point near k = (0.15, 0.22, 0.17): 6.98 mₑ at 10° from a, 12.9 at 18° from b and 63 at 4° from the normal to the ab plane, with a harmonic mean of 12.7. Their density-of-states mass, with all bands and valleys, is 10.9 mₑ. At the edge's own wavevector, the next band lies 0.13 eV lower. Among the states within 0.1 eV of the edge, that vertical distance falls to zero.", "The remaining notes are on the crystal's structure and ground state.", "The crystal's relaxation moved far from the starting structure.", "Its volume ends 6% smaller than in the measured structure from which it began. The calculation leaves out thermal and zero-point expansion."], "on_the_method": {"known_error": "We have no test on crystals of molecules or on bands as narrow as its holes', whose masses depend strongly on the functional, and whose real carriers often hop as small polarons."}}, "run_times": {"this_property": ["r²SCAN+rVV10 single point with band energies, 6 runs (68 atoms, 18 k-points): from 16 s (bands at 2 k-points) to 2.2 min (bands at 262 k-points) on 16 vCPUs (Intel Xeon), summing to 7.1 min.", "BoltzTraP2, band interpolation and Boltzmann transport (68 atoms, 6 bands, 564 irreducible k-points): 3 s on 4 vCPUs (AMD EPYC).", "Together these used 1.9 vCPU-hours."]}}